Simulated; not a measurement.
{"formula": "C13H12N4O2", "space_group": "P-1", "property": "relaxed structure and formation energy", "method": {"name": "r²SCAN+rVV10", "program": "dft", "known_error": "On molecular and organic crystals with hydrogen in our tests, none with a Hubbard U, it put 14 formation energies 0.1 eV per atom below their measured enthalpies, and made volumes 5% too small, on average. Its competing phases and elements may have used any of our builds. Put on one zero, their energies agreed within 0.13 meV per atom in nine of ten, but about one magnetic run in fifty ended in another state."}, "notes": ["The hull is built from a list of measured and predicted phases of these elements, in the same method. Most of those were relaxed by a learned potential and then loosely by DFT, which in a few left the potential's cell as it was.", "The formation energy leaves out zero-point energy, which matters with so much hydrogen.", "The cohesive energy is relative to free atoms, and not to free molecules.", "An organic compound can lie far above the hull and still keep, since its bonds change only over high barriers.", "The groups are judged by their atoms' distances, and leave out bonds to metals.", "A label such as C1 counts that element's sites, in the structure's order.", "The formation energy is relative to graphite, H₂ molecules, O₂ molecules and N₂ molecules.", "Our list of phases has no other structure of this formula, so none was compared.", "In a crystal of molecules, the gap in r²SCAN+rVV10 was typically 35 to 45% narrower than by G₀W₀ in our tests."], "structure": {"cell": {"a": 6.539, "b": 9.22, "c": 10.424, "alpha": 108.75, "beta": 103.2, "gamma": 95.96}, "sites": [["C", "2i", 0.0103, 0.0858, 0.4112], ["C", "2i", 0.0178, 0.5742, 0.1422], ["C", "2i", 0.1032, 0.0679, 0.6434], ["C", "2i", 0.1134, 0.1528, 0.5555], ["C", "2i", 0.1796, 0.4602, 0.9573], ["C", "2i", 0.1993, 0.5353, 0.1003], ["C", "2i", 0.2023, 0.8584, 0.0196], ["C", "2i", 0.2581, 0.5489, 0.4857], ["C", "2i", 0.3074, 0.0941, 0.0361], ["C", "2i", 0.3171, 0.9358, 0.1568], ["C", "2i", 0.3683, 0.662, 0.7237], ["C", "2i", 0.482, 0.7862, 0.5781], ["C", "2i", 0.4895, 0.7888, 0.713], ["H", "2i", 0.0308, 0.6334, 0.2528], ["H", "2i", 0.057, 0.8876, 0.7708], ["H", "2i", 0.1209, 0.7382, 0.9702], ["H", "2i", 0.1821, 0.1222, 0.7555], ["H", "2i", 0.1978, 0.2732, 0.5979], ["H", "2i", 0.1665, 0.4498, 0.3933], ["H", "2i", 0.32, 0.4314, 0.9231], ["H", "2i", 0.3307, 0.2008, 0.0149], ["H", "2i", 0.3593, 0.8976, 0.245], ["H", "2i", 0.3631, 0.6566, 0.8253], ["H", "2i", 0.386, 0.6156, 0.2916], ["H", "2i", 0.4264, 0.1206, 0.4395], ["O", "2i", 0.0273, 0.1724, 0.3294], ["O", "2i", 0.3965, 0.571, 0.1932], ["N", "2i", 0.1981, 0.9579, 0.9455], ["N", "2i", 0.254, 0.5421, 0.6103], ["N", "2i", 0.3666, 0.666, 0.4646], ["N", "2i", 0.3847, 0.0872, 0.1667]], "relaxed_in": "r²SCAN+rVV10", "before_relaxation": {"source": "a measured one from the Crystallography Open Database", "space_group": "P-1", "cell": {"a": 6.822, "b": 9.55, "c": 10.449, "alpha": 108.18, "beta": 102.38, "gamma": 98.6}, "sites": [["C", "2i", 0.0026, 0.0833, 0.4118], ["C", "2i", 0.0237, 0.567, 0.1415], ["C", "2i", 0.0931, 0.0692, 0.6414], ["C", "2i", 0.096, 0.1513, 0.554], ["C", "2i", 0.1671, 0.4637, 0.9531], ["C", "2i", 0.1916, 0.5311, 0.0953], ["C", "2i", 0.2073, 0.8702, 0.0284], ["C", "2i", 0.2599, 0.5449, 0.4931], ["C", "2i", 0.3093, 0.0951, 0.0388], ["C", "2i", 0.3175, 0.9481, 0.1617], ["C", "2i", 0.3677, 0.6614, 0.7266], ["C", "2i", 0.4862, 0.7721, 0.578], ["C", "2i", 0.4906, 0.7807, 0.7124], ["H", "2i", 0.0393, 0.6122, 0.237], ["H", "2i", 0.0532, 0.8808, 0.7513], ["H", "2i", 0.1427, 0.7677, 0.9935], ["H", "2i", 0.1561, 0.1168, 0.7371], ["H", "2i", 0.1616, 0.2537, 0.5913], ["H", "2i", 0.1792, 0.4618, 0.4157], ["H", "2i", 0.2791, 0.4391, 0.9212], ["H", "2i", 0.3309, 0.1809, 0.0146], ["H", "2i", 0.3432, 0.9109, 0.2345], ["H", "2i", 0.3653, 0.6649, 0.8162], ["H", "2i", 0.3794, 0.5945, 0.2655], ["H", "2i", 0.4334, 0.149, 0.4355], ["O", "2i", 0.013, 0.1699, 0.3299], ["O", "2i", 0.3846, 0.5619, 0.1841], ["N", "2i", 0.2027, 0.9619, 0.9507], ["N", "2i", 0.2526, 0.5418, 0.6176], ["N", "2i", 0.3704, 0.6542, 0.4668], ["N", "2i", 0.385, 0.0944, 0.169]]}}, "values": {"formation_energy_eV_per_atom": -0.113, "energy_above_hull_meV_per_atom": 241, "cohesive_energy_eV_per_atom": 5.05, "band_gap_eV": 2.16, "gap_is_direct": true, "least_direct_gap_eV": 2.16, "density_g_per_cm3": 1.5, "volume_Å3_per_atom": 9.17, "magnetic_order": "none", "covalent_groups_of_non_metals_per_formula_unit": {"C6H6O2": 1, "C7H6N4": 1}, "dimensions_of_bonding": 0, "is_polar": false, "nearest_neighbours_Å": {"H–O": 1.0, "C–H": 1.08, "C–N": 1.31, "C–C": 1.36, "C–O": 1.36}, "neighbours": {"C1 and C6": "1 O at 1.36 Å and 2 C at 1.40 Å", "C2, C3, C4 and C5": "1 H at 1.08 to 1.09 Å and 2 C at 1.39 to 1.40 Å (C–C–C 120 to 121°)", "C7, C10, C11 and C12": "1 H at 1.08 Å, 1 C at 1.36 to 1.39 Å and 1 N at 1.33 to 1.38 Å (C–C–N 106 to 122°)", "C8 and C9": "1 H at 1.08 to 1.09 Å and 2 N at 1.31 to 1.36 Å (N–C–N 111 to 126°)", "C13": "2 C at 1.39 Å and 1 N at 1.40 Å", "H1, H3, H4, H5, H6, H7, H8, H9, H10 and H12": "1 C at 1.08 to 1.09 Å", "H2": "1 O at 1.00 Å, facing 1 N at 1.71 Å (O–H···N 170°)", "H11": "1 O at 1.00 Å, facing 1 N at 1.75 Å (O–H···N 172°)", "O1 and O2": "1 H at 1.00 Å and 1 C at 1.36 Å", "N1, N2 and N3": "2 C at 1.31 to 1.38 Å (106 to 117° apart)", "N4": "3 C (1 at 1.36, 1 at 1.38 and 1 at 1.40 Å)"}, "lowest_mixture_of_other_formulas": [{"formula": "C", "share_of_atoms": 0.387}, {"formula": "NH4CH2O2N", "space_group": "Ibam", "share_of_atoms": 0.355, "formation_energy_eV_per_atom": -0.731, "structure_is_from": "the Materials Project"}, {"formula": "NH3", "space_group": "P2_13", "share_of_atoms": 0.258, "formation_energy_eV_per_atom": -0.365, "structure_is_from": "the Materials Project"}], "energy_above_that_mixture_meV_per_atom": 241}, "measured": ["Measured at 298 K: a = 6.822 Å, b = 9.550 Å, c = 10.449 Å, α = 108.18°, β = 102.38° and γ = 98.60° (Jiang and Hou, Acta Crystallographica E, 2011; COD 2232519). The relaxed volume is 7.4% smaller. In the measured cell, the relaxed fractional coordinates put every atom but H within 0.15 Å of its measured place, and every H within 0.30 Å. A measured place of H is often rough, above all where it was found with X-rays, which hardly see H and put it too near the atom that it is bonded to."], "notes_on_the_results": {"notes": ["DFT reaches this structure both by itself and after a learned potential has taken the relaxation's first steps. No distortion of lower symmetry was looked for, except any that an order of spins or orbitals brings, so the crystal may be unstable against one.", "Its volume ends 7% smaller than in the measured structure from which it began. The calculation leaves out thermal and zero-point expansion.", "The strongest bonds, judged by their lengths, form separate C₇H₆N₄ and C₆H₆O₂ groups, and the shortest contact between those is H–N at 1.71 Å. Between atoms other than H it is O–N at 2.71 Å.", "No moments survive from a start with parallel spins.", "The band gap is direct, at the zone-boundary point k = (0.5, 0.5, −0.5). Here k is in the reciprocal axes of the conventional cell."]}, "run_times": {"relaxation_and_ground_state": ["The learned potential PET-MAD, first guess at the structure, which DFT may not use (62 atoms): 55 s on 4 vCPUs (AMD EPYC).", "r²SCAN+rVV10 single point, 2 runs (62 atoms, 16 k-points, spin-polarised): 17 to 21 s each on 16 vCPUs.", "r²SCAN+rVV10 relaxation, 5 runs (62 atoms): from 10 s (12 k-points, 4 steps) to 40 s (84 k-points, 2 steps) on 16 vCPUs, summing to 2.3 min.", "r²SCAN+rVV10 single point with band energies, 2 runs (62 atoms, 24 k-points): 10 s (bands at 7 k-points) and 29 s (bands at 53 k-points) on 16 vCPUs (Intel Xeon).", "Together these used 61 vCPU-minutes."]}}